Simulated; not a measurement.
{"formula": "MnPd14Sn", "space_group": "P4/mmm", "property": "magnetocrystalline anisotropy and orbital moments", "method": {"name": "r²SCAN with spin–orbit coupling, in the projected form, by second variation, summed by tetrahedra", "program": "dft", "known_error": "On 20 ferromagnetic metals in our tests, given their measured structures and orders, it had the measured easy direction for 16 and the anisotropy constant within a factor of two for 10, but another order can reverse its sign. r²SCAN has no unique form for spins that can tilt. On 60 random magnets with small cells, in the DFT code but with smearing, older PAW data and coarser k-meshes, the spin–orbit part in its multicollinear form, which we trust less, differed from the projected form's by a median of 21%, and had the other sign for 6. In the projected form, second variation came within 10% of self-consistent runs for 56 of the 58 of those that had both."}, "notes": ["The anisotropy is for 0 K, and includes the dipolar energy. We haven't tested the orbital moments against measurements.", "An element's sites are numbered as they come in the structure.", "The remaining notes are on the crystal's structure and ground state.", "r²SCAN can give a metal moments that are too large, or that the real one lacks, and can choose the wrong order."], "caution": "The crystal's structure or ground state is in some doubt; see the notes after the results.", "values": {"anisotropy_constant_MJ_per_m3": -0.095, "anisotropy_energy_meV_per_magnetic_atom": -0.14, "easy_plane_at_right_angles_to": "c", "direction_is_clear_of_the_k_point_error": true, "field_that_turns_it_out_of_the_plane_T": 0.81, "spin_magnetisation_T": 0.3, "orbital_moments_μB": {"spins along c": {"Mn": 0.014, "Pd1": 0.022, "Pd2": 0.008, "Pd3": 0.015, "Pd4": 0.008, "Pd5": 0.015}, "spins along [110]": {"Mn": 0.015, "Pd1": 0.02, "Pd2": 0.003, "Pd3": 0.022, "Pd4": 0.011, "Pd5": 0.014}}}, "structure": {"cell": {"a": 5.573, "c": 7.817}, "sites": [["Mn", "1a", 0, 0, 0], ["Pd", "1b", 0, 0, 0.5], ["Pd", "1d", 0.5, 0.5, 0.5], ["Pd", "2e", 0, 0.5, 0.5], ["Pd", "2f", 0, 0.5, 0], ["Pd", "8r", 0.2485, 0.2485, 0.2487], ["Sn", "1c", 0.5, 0.5, 0]], "relaxed_in": "r²SCAN", "starting_structure": "a calculated one from the Alexandria database"}, "ground_state": {"method": "r²SCAN", "program": "dft", "energy_above_hull_meV_per_atom": 11, "magnetic_order": "ferromagnetic", "kind_of_order_is_decided_in_this_method": false}, "notes_on_the_results": {"notes": ["Spin–orbit coupling is added to the collinear state by second variation. In r²SCAN the spin moments within atomic spheres are Mn 4.24, Pd1 0.13, Pd3 0.15, Pd4 0.15, Pd5 0.15 μB.", "The spins lie in the plane at right angles to c. Along c they cost 0.145 meV per magnetic atom more, so K = −0.095 MJ/m³, to within about 0.039 from the k-points and how they are summed.", "In meV per magnetic atom, the energy along [110] less that along c is made of −0.147 from spin–orbit coupling in second variation with smearing, +0.014 from removing the smearing and −0.011 from the dipolar fields between the atoms (without a sample's shape). Half the change in each element's spin–orbit energy is Mn −0.048, Pd −0.037, Sn −0.001. That splits what two elements cause together equally between them, and would add up to the first part if second order were exact. Here the shares add up to −0.086, which is far from it, so they are at best a rough guide to which element causes the anisotropy.", "Orbital moments are means over a site's atoms, projected on orthogonalised (Löwdin) atomic orbitals, in second variation, and positive where parallel to the atom's spin.", "As a magnet it has no easy axis, and so no magnetic hardness.", "The dipolar part is summed over the spin density of the run without spin–orbit coupling. It leaves out each atom's field on itself, taking an atom to be all the points that lie nearest to it. With touching spheres as the atoms, it would be −0.012 meV per magnetic atom, in place of −0.011.", "In its projected form, r²SCAN sees the spin density only along the direction that is being tested, so a tilt of the spins away from that direction has no exchange field.", "The finest k-mesh has 1,960 points. The directions' energies are summed on it by tetrahedra, which have no smearing but converge more slowly with the k-mesh. The density, the spin and orbital moments and the elements' shares have a Gaussian smearing of 0.1 eV. The PAW data and the cutoff, of 528 eV, are the defaults of the DFT code.", "The remaining notes are on the crystal's structure and ground state.", "The magnetic order is undecided, since the lowest states are too close to rank with confidence."]}, "run_times": {"this_property": ["r²SCAN single point (16 atoms, 245 k-points, spin-polarised): 30 s on 8 vCPUs (Intel Xeon).", "NumPy and SciPy, dipolar sum over the spin density: 8 s on 8 vCPUs (Intel Xeon).", "r²SCAN single point with force-theorem magnetic anisotropy, continued from the converged state (16 atoms, 245 k-points, 1,960-point k-mesh for the non-self-consistent bands, spin-polarised): 5.2 min on 8 vCPUs (Intel Xeon).", "Together these used 47 vCPU-minutes."]}}